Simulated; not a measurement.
{"formula": "(NH4)2PdCl6", "space_group": "Fm-3m", "property": "refractive index and optical absorption", "method": {"name": "r²SCAN+rVV10 by independent particles, moved to HSE06's gap, without excitons, local fields, phonons or spin–orbit coupling", "program": "dft", "known_error": "In our tests on three crystals of molecules or rare-gas atoms the refractive index was 6 to 9% too high, partly because their relaxed cells are denser than the measured ones."}, "notes": ["The onsets rest on HSE06's gap, which is too narrow in such crystals, and leave out excitons, which lower a real edge and so take back much of that error, or reverse it. In our two tests, that gap lay 0.3 and 0.4 eV above the measured edge of absorption."], "caution": "Some of these results are doubtful; see the notes after them.", "values": {"refractive_index_at_long_wavelengths": 2.1, "electronic_permittivity": 4.39, "refractive_index_at_589_nm": 2.31, "abbe_number": null, "onset_of_direct_absorption_at_1_per_μm_eV": 2.73, "onset_above_band_gap_eV": 0.6, "onset_of_direct_absorption_at_10_per_μm_eV": 2.87, "direct_absorption_at_589_nm_per_μm": 0, "efficiency_of_an_ideal_solar_cell_0.5_μm_thick_by_direct_absorption_percent": 7.4}, "structure": {"cell": {"a": 9.697}, "sites": [["N", "8c", 0.25, 0.25, 0.25], ["H", "32f", 0.311, 0.311, 0.311], ["Pd", "4a", 0, 0, 0], ["Cl", "24e", 0.2401, 0, 0]], "relaxed_in": "r²SCAN+rVV10", "starting_structure": "a calculated one from the Materials Project"}, "ground_state": {"method": "r²SCAN+rVV10", "program": "dft", "energy_above_hull_meV_per_atom": 5, "magnetic_order": "none"}, "notes_on_the_results": {"notes": ["Every transition is moved up by 0.93 eV, which makes the least direct gap 2.15 eV, as in HSE06. That is also its band gap, to within 0.02 eV.", "The transition across r²SCAN+rVV10's least direct gap, at X, is forbidden or nearly so: its Kane energy 2|p|²/m is under 0.01 eV. The first transition at that point whose mean Kane energy is 1 eV or more lies 2.22 eV higher.", "Direct absorption that is under 1 per μm, but can still matter in a thick piece, begins at the least direct gap of 2.15 eV.", "Up to 9 eV, the mean ε₂, smoothed by 0.1 eV, has peaks of 6.3 at 3.4 eV and 5.8 at 5.1 eV.", "The index rises by 0.2933 from 656 to 486 nm, for an Abbe number of 4.5, which doesn't count, since the crystal absorbs at or near those wavelengths.", "Sunlight (AM1.5G) offers 11.9 mA/cm² above the band gap of 2.13 eV, of which a film 500 nm thick on a mirror, with no reflection at its front, absorbs 4.5. With only the radiative loss of a perfect absorber with that gap, a film's efficiency would be 7.4%.", "The remaining notes are on the crystal's structure and ground state.", "The crystal lies 5 meV per atom above another structure of this formula, one from the Materials Project in space group P2_1/c.", "In our tests on crystals of molecules, so narrow a gap in r²SCAN+rVV10 was typically 25 to 40% narrower than HSE06's."]}, "run_times": {"this_property": ["HSE06 single point (17 atoms, 4×4×4 k-mesh): 16 s on 16 vCPUs (Intel Xeon).", "r²SCAN+rVV10 single point with independent-particle optics (17 atoms, 4×4×4 k-mesh, 94 bands, k·p interpolation between the k-points): 20 s on 4 vCPUs (Intel Xeon).", "r²SCAN+rVV10 single point with independent-particle optics (17 atoms, 4×4×4 k-mesh, 1 k-point for the optics, 28 empty bands): 16 s on 4 vCPUs (Intel Xeon).", "Together these used 6.7 vCPU-minutes."]}}